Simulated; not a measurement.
{"formula": "Y3Cu2Zn", "space_group": "P4/mmm", "property": "optical response and colour of a metal", "method": {"name": "r²SCAN", "program": "dft", "known_error": "In our tests on 21 metals, its reflectance near 633 nm missed the measured one by 4 percentage points in the median, but by 19 to 28 in copper, TiN and AuAl₂, and in an earlier test by 38 in VN."}, "notes": ["The spectrum is that of independent particles, without local fields or spin–orbit coupling. The free electrons' damping isn't calculated, but taken as 0.1 eV. The transitions between bands are smeared by 0.1 eV, and their lifetimes, which would smooth peaks and dips, are left out.", "A reflectance is a flat surface's at normal incidence, and the colour is that of its mirror reflection in daylight. They and ε are means over polarisations. The film is free-standing and has that mean ε, and the sunlight is AM1.5G. The sphere is far smaller than the wavelength, and a value for a range is a mean over photon energy.", "r²SCAN puts the filled d bands of Cu too high, so any transitions from them begin too low, in a true metal by some tenths of an eV.", "The lowest plasmon is taken as the first energy at which ε₁ rises through zero with an ε₂ under 2, or under 5 if that zero is sharp. The strongest peak of energy loss can lie far higher. Over 8 eV ε₁ often grazes zero, so the plasmon can be many eV wide, and another zero could have counted. Its energy hasn't been tested against measurement."], "values": {"unscreened_plasma_energy_of_free_electrons_eV": 4.33, "least_unscreened_plasma_energy_over_polarisations_eV": 4.09, "polarisation_of_plasmon_and_onset": "none, as they are those of the mean ε", "lowest_plasmon_eV": 12.28, "interband_onset_eV": null, "reflectance_percent": {"450 nm": 36, "550 nm": 44, "633 nm": 44, "650 nm": 45}, "permittivity_at_633_nm": {"ε1": -0.8, "ε2": 9.9}, "interband_ε2": {"0.5 eV": 63, "0.75 eV": 48, "1 eV": 33, "1.25 eV": 16, "1.5 eV": 10, "2 eV": 9.9, "3 eV": 8.5, "5 eV": 7.2}, "plasmonic_quality_−ε1/ε2_at_633_nm": 0.08, "colour_CIELAB": {"L*": 72, "a*": -2, "b*": 7, "C*": 7}, "sunlight_absorbed_by_an_opaque_piece_percent": 42, "daylight_through_a_10_nm_film_percent": 40, "width_of_hyperbolic_range_eV": 0.0, "absorption_of_a_small_sphere_in_water_um2_per_um3": {"400 to 700 nm": 24, "700 to 1350 nm": 8.4}, "mean_interband_ε2_from_800_to_2500_nm": 32}, "structure": {"cell": {"a": 3.492, "c": 10.508}, "sites": [["Y", "1a", 0, 0, 0], ["Y", "2g", 0, 0, 0.3273], ["Cu", "2h", 0.5, 0.5, 0.1664], ["Zn", "1d", 0.5, 0.5, 0.5]], "relaxed_in": "r²SCAN", "starting_structure": "a calculated one from the Alexandria database"}, "ground_state": {"method": "r²SCAN", "program": "dft", "energy_above_hull_meV_per_atom": 13, "magnetic_order": "none"}, "notes_on_the_results": {"notes": ["The free electrons' plasma energy is 4.33 eV (4.5 across c and 4.1 along c). The mean ε₁ first rises through zero at 2.61 eV, but with an ε₂ of 8.7 that is too damped to count as a plasmon. The lowest zero that is sharp, or has little loss, is the plasmon at 12.28 eV.", "Up to 8 eV, the mean ε₂ of the transitions between bands has a local peak of 12 at 3.8 eV. It is already over 1 at 0.3 eV, the lowest energy that is looked at, so no onset is given. A clear window, in which it stays under 1 just above the plasmon, is looked for only where the plasmon lies under 5 eV.", "At 633 nm, depending on the polarisation, it reflects 42% across c and 47% along c, a contrast of 5 points.", "The absorption of a small sphere of it in water has no strong, clear peak between 0.5 and 5 eV, but rises to 74 μm² per μm³ by 5 eV. The sphere's plasmon needs ε₁ near −3.5 and a small ε₂.", "From 1.99 eV to 2.08 eV, ε₁ is negative for one polarisation and positive for another. But to count as hyperbolic it has to be larger in size than ε₂ in both, and no such range is 0.05 eV wide. Within that stretch it comes nearest at 2.04 eV, where ε is 0.17 + 11i across c and −1.5 + 10i along c."]}, "run_times": {"this_property": ["r²SCAN single point with independent-particle optics (6 atoms, 486 k-points, 96 bands, k·p interpolation between the k-points): 68 s on 4 vCPUs (AMD EPYC)."]}}